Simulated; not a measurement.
{"fragment": "H2O", "formula": "H2O", "covered_by": "F*, 12 in the cell, or 10.7 a nm²", "face": "Mo(110)", "about": "Part of a network of reactions for the thermal atomic layer deposition of Mo on itself. The slab was cut from the crystal at rev-vdW-DF2's lattice (a = 3.149 Å), and is 6.7 Å thick, with its lowest 50% of atoms held. In rev-vdW-DF2's tests of this slab with Cl, CO and an adatom, a finer k-mesh than the energies' moved an energy of adsorption by up to 0.03 eV (1.5%), a wider cell (where the site was the same) by 0.02 eV (0.8%), and more held layers by 0.02 eV (0.9%), where the percentages are of those energies' mean size. ", "method": "Plane-wave PAW DFT in our DFT code. rev-vdW-DF2 made the structures and vibrations, from starts that learned potentials proposed, and r²SCAN+rVV10, optB88-vdW and RPBE are single points on those structures. optB88-vdW is close kin to rev-vdW-DF2, so their agreement shows little. RPBE has no dispersion, so it binds large fragments too weakly, to the slab and to each other. A star marks what is adsorbed. Energies are electronic, with no zero-point energy unless they say so. PET-MAD ran with D3 dispersion. The slab is Mo64, with its lowest 32 atoms held, in a cell of 1.12 nm² by 22.5 Å, with a dipole correction. Its k-mesh is 2×2 shifted for structures and 3×3 for energies, which are extrapolated from a Gaussian smearing of 0.2 eV. Each energy had a search for lower electronic states. rev-vdW-DF2's also tested for a magnet, and the other methods have spin only where it found one. In a bond or a structure the slab's atoms are marked (s) and the layer's (l), and z is from the slab's highest atom under the layer alone. Atoms count as bonded within 1.22 times the sum of their covalent radii plus 0.1 Å, and hollows of different stacking aren't told apart. Wavenumbers are with the slab held still, so by the reduced mass the stretch of a bond to one of its atoms is too low, by up to about half where that atom is much the lighter. The layer is held still too, so the stretch of a heavy atom's bond to one of its light atoms can be several times too low. The layer's copies are spectators, and whatever the equation names is added to them. Every structure has that same count, which stay whole on the slab but are arranged anew, and its energy is taken against the layer alone, as its own search arranged it, which needn't be the lowest way. What is added can squeeze the spectators into the rest of a small cell, which can cost more than on a wide face at this coverage. Only a metal atom that is added, bare or in a complex, may bond to spectators, and not if one of its ligands is their like. Any other bond to one counts as another species, and so as another step. Whether such a layer would form, or last at a process's temperature, isn't tested here.", "the_layer_alone_in_rev-vdW-DF2": {"copies_by_their_bonds": {"F to 3 Mo": 8, "F to 2 Mo": 4}}, "known_errors": ["Against 9 binding energies of H, O and small molecules on Ru, Rh and Ir, derived from measurements, the mean absolute error was 0.33 eV (29% of the mean size) in rev-vdW-DF2, 0.49 (43%) in r²SCAN+rVV10, 0.33 (29%) in optB88-vdW and 0.29 (25%) in RPBE. In rev-vdW-DF2, all of them were too strong. RPBE's error is mostly that of NH₃ and two alkanes, which it binds too weakly or not at all. In rev-vdW-DF2, 7 differences between them of over 0.2 eV (0.61 on average) were 25% off, and 100% had the right sign. So rev-vdW-DF2 missed our pass mark (0.2 eV and 25%, with differences under 50% off and 85% right in sign). Trends between faces are barely tested. No measured case had a halogen, a precursor or a large ligand, or was on Mo or a compound.", "That check is of clean faces. Among spectators only two values were checked, water's binding among O on Ru and CO's barrier to burning among O on Rh (with 0.44 of a layer, against the measured 0.5), and the mean absolute error was 0.18 eV (20% of the mean size) in rev-vdW-DF2, 0.33 (37%) in r²SCAN+rVV10, 0.18 (21%) in optB88-vdW and 0.27 (30%) in RPBE. These are too few for a pass.", "A lower arrangement may exist. A fragment that is no step's reactant has seldom had such a start.", "Of 161 random states and tops on covered faces, a search twice as long from another seed found one lower by over 0.1 eV for 29 (18%), by 1.12 eV at most, and only a higher one for 25. It found one for 1 of the 2 that had none.", "In 14 random cases with no spin in the narrower cells, VASP's r²SCAN+rVV10 gave the saddles' heights over their two ends within 0.008 eV of this program's on average (1.0% of their mean size), and 0.04 eV at worst."], "search": "The learned potential PET-MAD relaxed 56 starts, and then 32 changes to the lowest. Another learned potential relaxed the lowest again. DFT relaxed 5 of the proposed structures.", "reaction": "H2O(g) → H2O*", "its_energy_eV": {"covered": {"rev-vdW-DF2": -0.97, "r²SCAN+rVV10": -1.1, "optB88-vdW": -1.0, "RPBE": -0.42, "range": "0.68 eV, 78% of their mean size (0.13 eV without RPBE)", "signs": "agree"}, "clean": {"rev-vdW-DF2": -0.68, "r²SCAN+rVV10": -0.79, "optB88-vdW": -0.69, "RPBE": -0.29}}, "rise_from_the_clean_face_eV": {"rev-vdW-DF2": -0.29, "r²SCAN+rVV10": -0.31, "optB88-vdW": -0.31, "RPBE": -0.13, "range": "0.18 eV, 69% of their mean size (0.02 eV without RPBE)", "signs": "agree"}, "in_rev-vdW-DF2": {"bonded": "O to 1 Mo", "bonded_on_the_clean_face": "O to 1 Mo", "bonds_to_the_slab_Å": {"O1–Mo(s)": [2.23]}, "own_bonds_Å": {"O1–H2": 0.99, "O1–H3": 0.99}, "bader_charge_e": 0.07, "bader_charges_e": {"O1": -1.17, "H2": 0.62, "H3": 0.62}, "work_function_eV": {"the_layer_alone": 5.59, "with_it": 5.18}, "wavenumbers_cm-1": "169 225 311 508 664 747 1527 3394 3466", "to_the_nearest_spectators_Å": ["H3–F(l) 1.76", "H2–F(l) 1.78", "O1–F(l) 2.97"], "structure_Å": "O1 0.00 0.00 2.11; H2 -0.86 -0.37 2.41; H3 0.08 0.94 2.40; Mo(s) 0.11 -0.09 -0.12; F(l) 0.35 2.53 1.71; F(l) -2.29 -1.15 1.69; F(l) -2.34 1.68 1.41"}, "run_times": ["a search for a fragment's layers with the learned potential PET-MAD (90 atoms): 5,253 s on 16 vCPUs (AMD EPYC).", "anneals by molecular dynamics, and relaxations with a learned potential, and not DFT (76 atoms): 202 s on one shared H100.", "relaxations with a learned potential, and not DFT, 2 runs (76 to 79 atoms): 2 to 4 s each on one shared H100.", "rev-vdW-DF2 relaxation of a slab in our DFT code, 10 runs (76 to 79 atoms): 44 to 247 s each on 16 vCPUs (AMD EPYC).", "rev-vdW-DF2 single point on a slab in our DFT code, with a search for lower electronic states, 3 runs (76 to 79 atoms): 23 to 421 s each on 16 vCPUs (AMD EPYC).", "a search for a fragment's poses with the learned potential PET-MAD (67 atoms): 46 s on 16 vCPUs (AMD EPYC).", "a search for a fragment's poses among spectators with the learned potential PET-MAD (79 atoms): 393 s on 16 vCPUs (AMD EPYC).", "r²SCAN+rVV10 single point on a slab in our DFT code, with a search for lower electronic states, 2 runs (76 to 79 atoms): 123 to 183 s each on 16 vCPUs (AMD EPYC, Intel Xeon).", "optB88-vdW single point on a slab in our DFT code, with a search for lower electronic states, 2 runs (76 to 79 atoms): 45 to 74 s each on 16 vCPUs (AMD EPYC).", "RPBE single point on a slab in our DFT code, with a search for lower electronic states, 2 runs (76 to 79 atoms): 31 to 68 s each on 16 vCPUs (AMD EPYC).", "rev-vdW-DF2 force constants of an adsorbate by finite differences in our DFT code (79 atoms): 409 s on 16 vCPUs (AMD EPYC)."]}